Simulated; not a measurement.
{"formula": "MgWO4", "space_group": "P2/c", "property": "a calculation that gave no result", "of": "the paramagnet's gap, local moments and mass enhancement, from its d electrons' repulsion", "method": {"name": "DFT+DMFT, starting from the crystal as relaxed in r²SCAN", "program": "Quantum ESPRESSO 7.5", "settings": {"double_counting": "following", "bands": "pbesol", "kelvin": 600, "anion_u": true}, "in_general": "Dynamical mean-field theory solves open d shells' density–density repulsion by quantum Monte Carlo, without magnetic order, spin–orbit coupling or correlations between atoms. It starts from DFT, with a fixed U lowering anions' p levels. U is from linear response (±0.5 eV), and J 70% of the atom's. Gaps are mostly within 1 eV of measurement (Fe₂O₃'s is nearly doubled), γ within about threefold. Some Mott insulators stay metallic. This calculation starts from PBEsol's bands. In our tests its gaps on r²SCAN's and PBEsol's bands differed by up to about 0.8 eV, either way. On r²SCAN's its γ was lower in 9 of 10 metals, typically by 15%, and so further below measurement in 8. On r²SCAN's bands over a third of the high-spin oxides of Mn, Fe and Co didn't settle, and so got no values. On PBEsol's, the fluoride MnF₂'s gap is 2 to 4 eV too narrow. Quantum ESPRESSO gives the bands and U. TRIQS gives the orbitals and lattice sums, and w2dynamics the Monte Carlo, which TRIQS repeats. Our own scripts run the loop, fit the self-energy, and derive gaps, masses and γ."}, "notes": ["Its times may leave out other runs that it had begun."], "structure": {"cell": {"a": 4.685, "b": 5.687, "c": 4.923, "beta": 90.5}, "sites": [["Mg", "2e", 0, 0.1712, 0.25], ["W", "2f", 0.5, 0.6827, 0.25], ["O", "4g", 0.243, 0.1229, 0.5995], ["O", "4g", 0.284, 0.3925, 0.0634]], "relaxed_in": "r²SCAN", "starting_structure": "a measured one from the Crystallography Open Database"}, "notes_on_the_results": {"notes": ["In PBEsol without spin, the d shell of W has under 0.25 states in the nearest 1.5 eV of the filled bands or of the empty ones. That is this method's cut-off, so it finds no open shell to correlate."]}, "run_times": {"this_calculation": ["Quantum ESPRESSO, PBEsol ground state with its orbital projections (12 atoms): 17 s on 16 vCPUs (Intel Xeon)."]}}